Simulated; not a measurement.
{"formula": "Ag4Au8Ga", "space_group": "Pmm2", "property": "Mössbauer parameters", "of": {"nucleus": "197Au"}, "method": {"name": "r²SCAN", "program": "dft", "known_error": "Those of linear gold(I) were 11 to 38% too small, and those of square-planar gold(III) up to 1.9 mm/s off, most of all where the measured one is near zero."}, "notes": ["Spin–orbit coupling is left out, which can move the gradients at and beside Au. In our tests it moved some heavy elements' by next to nothing, and Bi's in Bi₂Se₃ by over half.", "Where the asymmetry is near 1, the signs and Vzz's axis say little.", "The line was fitted to shifts from −1.47 to +2.45 mm/s, so one outside that range may be further off."], "caution": "Some of these results are doubtful; see the notes after them.", "structure": {"cell": {"a": 4.045, "b": 4.054, "c": 14.597}, "sites": [["Ag", "1a", 0, 0, 0], ["Ag", "1b", 0, 0.5, 0.4324], ["Ag", "1c", 0.5, 0, 0.1436], ["Ag", "1d", 0.5, 0.5, 0.5842], ["Au", "1a", 0, 0, 0.2886], ["Au", "1a", 0, 0, 0.5712], ["Au", "1b", 0, 0.5, 0.1428], ["Au", "1b", 0, 0.5, 0.8502], ["Au", "1c", 0.5, 0, 0.4334], ["Au", "1c", 0.5, 0, 0.8505], ["Au", "1d", 0.5, 0.5, 0.287], ["Au", "1d", 0.5, 0.5, 1.0002], ["Ga", "1a", 0, 0, 0.7369]], "relaxed_in": "r²SCAN", "starting_structure": "a calculated one from the Alexandria database"}, "values": {"sites": {"Au1": {"isomer_shift_mm_per_s": null, "quadrupole_splitting_mm_per_s": 0.28, "Vzz_1e21_V_per_m2": 2.64, "asymmetry": 0.04, "Vzz_axis": "along c"}, "Au2": {"isomer_shift_mm_per_s": null, "quadrupole_splitting_mm_per_s": -1.15, "Vzz_1e21_V_per_m2": -10.3, "asymmetry": 0.6, "Vzz_axis": "along c (towards a neighbouring Ga)"}, "Au3": {"isomer_shift_mm_per_s": null, "quadrupole_splitting_mm_per_s": 0.48, "Vzz_1e21_V_per_m2": 3.95, "asymmetry": 1.0}, "Au4": {"isomer_shift_mm_per_s": null, "quadrupole_splitting_mm_per_s": 0.86, "Vzz_1e21_V_per_m2": 8.02, "asymmetry": 0.21, "Vzz_axis": "along c"}, "Au5": {"isomer_shift_mm_per_s": null, "quadrupole_splitting_mm_per_s": 0.6, "Vzz_1e21_V_per_m2": 5.61, "asymmetry": 0.14, "Vzz_axis": "along b"}, "Au6": {"isomer_shift_mm_per_s": null, "quadrupole_splitting_mm_per_s": 0.88, "Vzz_1e21_V_per_m2": 8.22, "asymmetry": 0.19, "Vzz_axis": "along c"}, "Au7": {"isomer_shift_mm_per_s": null, "quadrupole_splitting_mm_per_s": 0.39, "Vzz_1e21_V_per_m2": 3.62, "asymmetry": 0.31, "Vzz_axis": "along c"}, "Au8": {"isomer_shift_mm_per_s": null, "quadrupole_splitting_mm_per_s": 0.36, "Vzz_1e21_V_per_m2": 3.3, "asymmetry": 0.45, "Vzz_axis": "along b"}}}, "ground_state": {"method": "r²SCAN", "program": "dft", "energy_above_hull_meV_per_atom": 53, "magnetic_order": "none"}, "notes_on_the_results": {"notes": ["The parameters are for atoms at rest. Velocities are for the γ ray of 77.3 keV. The splitting has the sign of eQVzz, for the ground level's tabulated quadrupole moment Q of +547 mb (Stone, IAEA, INDC(NDS)-0833, 2021). A site's number counts its element's sites in the structure's order.", "At Au1 the isomer shift comes out as −0.19 mm/s.", "At Au1, a coarser mesh of k-points changes the quadrupole splitting by 0.06 mm/s.", "At Au2 the isomer shift comes out as +2.59 mm/s.", "At Au3 the isomer shift comes out as +0.17 mm/s.", "At Au3, a coarser mesh of k-points changes the quadrupole splitting by 0.05 mm/s.", "At Au3 the asymmetry is so near 1 that the quadrupole splitting and Vzz have no sign.", "At Au4 the isomer shift comes out as +1.65 mm/s.", "At Au5 the isomer shift comes out as +0.51 mm/s.", "At Au6 the isomer shift comes out as +1.61 mm/s.", "At Au6, a coarser mesh of k-points changes the quadrupole splitting by 0.05 mm/s.", "At Au7 the isomer shift comes out as 0.00 mm/s.", "At Au7, a coarser mesh of k-points changes the quadrupole splitting by 0.05 mm/s.", "At Au8 the isomer shift comes out as +0.38 mm/s.", "At Au8, a coarser mesh of k-points changes the quadrupole splitting by 0.04 mm/s.", "By Löwdin's projections in the DFT code, Au2's d orbitals hold 9.73 electrons, and dxy + dx²−y² − (dxz + dyz)/2 − dz² is +0.08, with z along the axis of Vzz; Au4's d orbitals hold 9.70 electrons, and dxy + dx²−y² − (dxz + dyz)/2 − dz² is −0.01, with z along the axis of Vzz; Au6's d orbitals hold 9.70 electrons, and dxy + dx²−y² − (dxz + dyz)/2 − dz² is −0.01, with z along the axis of Vzz. These counts move charge from anions to cations, so they compare only between sites with like neighbours, and to about 0.03 electron. A positive imbalance makes Vzz more positive, but uneven p orbitals, which aren't counted, often outweigh it.", "The isomer shift is against a source in Pt, from the density at the nucleus by a straight line that is fitted to the measured shifts of 12 sites. It misses those by nearly a fifth of their range, so the shift isn't given as a value."]}, "run_times": {"this_property": ["r²SCAN single point with electric field gradients (13 atoms, 726 k-points): 89 s on 4 vCPUs (AMD EPYC).", "r²SCAN single point with electric field gradients on a coarser k-mesh as a check (13 atoms, 420 k-points): 3.0 min on 4 vCPUs (Intel Xeon).", "r²SCAN single point (13 atoms, 396 k-points): 54 s on 16 vCPUs (Intel Xeon).", "Together these used 32 vCPU-minutes."]}}